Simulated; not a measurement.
{"material": "amorphous SiO₂/largely crystalline HfO₂ with an oxide layer of 50% Be and 50% V, at 10.9×10¹⁴ cations/cm²", "family": "thinner and thicker dipole layers between amorphous silica and largely crystalline hafnia", "design": {"dopant": "V", "codopant": "Be", "share": 50, "cations": 12}, "added_cations_1e14_per_cm2": {"Be": 5.44, "V": 5.44}, "method": "Learned potentials made this structure. NEP89 quenched the two films, and PET-MAD relaxed them, and then, with every mass set to 25 u, melted the middle of the stack at 5000 K, held it at 3200 K for 4.5 ps, cooled it to 1400 K in 9 ps and then to 100 K, and relaxed it. r²SCAN at 500 eV (PAW, Γ point, dipole correction) then relaxed it for up to 12 steps, towards 0.12 eV/Å. Atoms tagged 0 stayed where the potentials put them, and those tagged 2 moved as one body. The undoped stacks' and crystalline oxides' values were calculated beforehand in the DFT code, with the same PAW files. A threshold shift is the vacuum step of a blank, which is the same stack with a layer of HfO₂, less this stack's. The blank's layer has as many cations as this one. What HSE06 adds to the blank is taken from a blank with eight. No cell was tested for whether bonds still join the silica to the hafnia.", "check_against_measurements": "At this dose the method failed its check. With La, Al and Y, mean shifts from the blank were 0.37 V off, where predicting no shift gives 0.29, though the three came out in the measured order. From the stack with no layer, which wasn't the check's zero, they were 0.20 V off. The measured values were interpolated or scaled from other doses, and the other elements and quantities are unchecked at this one. No measured shift was compared for Be. No measured shift was compared for V.", "limits": "There is no silicon channel, gate metal or fixed charge, and the layer was put at the interface by hand. The potentials have no explicit long-range electrostatics. PET-MAD's energies favour large dipoles more than r²SCAN's do, so it probably exaggerates differences between layers. The slab's free faces can set its gap. The melt's height is fixed by an assumed volume for each oxide, which the added thickness mostly repeats.", "note": "This is one small glass. Its step scatters from glass to glass by 0.6 to 1.2 V, depending on the layer, so only the mean of many is a prediction. A state's shares are as the DFT code divides it among the atoms, and another division would give other shares.", "zero_of_the_shifts": "The blank only adds HfO₂ to HfO₂, which should shift nothing, yet its vacuum step lies 0.41 ± 0.05 V from that of the stack with no layer, for an unknown cause. So the zero of these shifts is unsure by about that much, and those from the blank were mostly more negative than the measured ones. This layer's mean shift is negative from the blank and positive from the stack with no layer, so the calculation doesn't show which way it moves a threshold.", "threshold_shift_of_all_cells_V": {"mean": -0.042, "standard_error": 0.078, "cells": 124, "mean_from_the_stack_with_no_layer": 0.357}, "r2SCAN": {"vacuum_step_hafnia_less_silica_eV": -1.078, "slab_gap_eV": 0.643, "highest_filled_state_shares": {"O": 0.93, "Si": 0.07, "Hf": 0.0, "Be": 0.0, "V": 0.0}, "lowest_empty_state_shares": {"O": 0.26, "Si": 0.0, "Hf": 0.02, "Be": 0.0, "V": 0.72}, "threshold_shift_V": -1.201, "largest_force_left_eV_per_angstrom": 0.075, "dopants": {"Be": {"effective_coordination_number": 3.17, "oxygen_bond_angstrom": 1.584, "share_of_its_oxygens_on_Si": 0.13, "share_of_its_oxygens_on_Hf": 0.73}, "V": {"effective_coordination_number": 3.91, "oxygen_bond_angstrom": 1.722, "share_of_its_oxygens_on_Si": 0.13, "share_of_its_oxygens_on_Hf": 0.61}}, "Si_O_Si_bridges": 44, "oxygens_on_one_Si": 7, "O_O_bonds": 0}, "structure_from_the_learned_potentials": {"cell_angstrom": [10.5, 10.5, 30.0], "elements": "O O O Si O O Si O O Si Si Si O O Si Si O Si O Si O Si Si Si O O Si O Si O O O Si Si O O Si O O Si O O Si O O O O O O O O O O Si O Si Si O O Si O O O O O O O O Si O O O O Hf Hf O O O O O O O O Hf Hf O O Hf O O O Hf O O O O Hf Hf O O O O Hf O Hf O O O Hf O Hf Hf O O O O O Hf Hf Hf O O O Hf Hf O O Hf O Hf O O O Hf O Hf O O O O Hf O Hf O Be O Be O O O O Be O O V O O Be O O O O O O O O Be V O V V O O Be O V V", "tags": "011011110011110001000010000011011101011110111101000011001110011110001010212112212221211212111111112222111222212212111221122122111222221121122211111111111111111111111111111111111", "positions_angstrom": [[9.99, 1.163, 5.353], [4.449, 1.131, 13.112], [0.792, 9.747, 16.205], [6.334, 0.602, 7.142], [10.283, 8.412, 9.297], [7.487, 5.827, 12.674], [7.339, 2.784, 11.45], [0.617, 9.339, 11.42], [8.33, 4.993, 7.845], [7.31, 4.896, 9.109], [0.001, 1.731, 9.218], [3.669, 7.742, 9.303], [8.425, 9.662, 10.65], [0.29, 2.84, 10.35], [10.016, 8.405, 7.733], [2.273, 7.023, 6.963], [2.165, 5.665, 6.065], [7.62, 6.868, 11.428], [5.89, 4.426, 8.429], [10.462, 2.546, 6.142], [2.137, 4.033, 8.134], [7.879, 7.685, 5.919], [2.194, 4.47, 12.212], [8.198, 4.75, 6.228], [9.816, 9.944, 7.232], [5.176, 10.099, 6.59], [4.969, 8.501, 6.812], [7.59, 0.715, 6.124], [4.686, 2.736, 13.096], [7.279, 6.264, 9.963], [8.616, 7.689, 7.357], [3.415, 3.429, 12.376], [10.355, 2.666, 11.952], [9.714, 8.708, 10.76], [2.608, 6.528, 8.488], [7.598, 3.732, 10.173], [9.007, 10.452, 5.907], [0.746, 3.865, 12.59], [2.256, 5.002, 10.681], [7.768, 0.41, 9.878], [2.775, 0.289, 11.309], [3.49, 7.952, 6.368], [4.914, 7.796, 12.062], [9.143, 7.425, 11.523], [8.99, 1.31, 9.44], [8.606, 4.637, 16.468], [8.546, 9.016, 5.156], [8.754, 2.854, 12.236], [6.987, 0.029, 8.508], [0.841, 7.789, 7.012], [8.214, 6.169, 5.386], [1.482, 3.083, 5.781], [4.145, 7.218, 10.732], [3.383, 10.486, 12.781], [6.249, 7.796, 6.074], [5.566, 3.624, 7.03], [1.51, 5.069, 9.243], [6.469, 8.02, 11.651], [1.049, 0.505, 9.338], [2.477, 4.132, 6.549], [10.492, 2.224, 7.724], [2.424, 5.663, 13.336], [4.19, 9.094, 12.642], [2.606, 8.938, 9.479], [4.905, 6.675, 13.234], [5.664, 2.043, 7.343], [4.088, 3.887, 6.402], [4.992, 8.235, 8.401], [1.755, 10.01, 10.36], [6.736, 4.058, 5.982], [0.107, 5.643, 9.066], [9.41, 3.754, 5.798], [3.518, 0.379, 22.83], [8.353, 0.32, 20.63], [2.106, 5.636, 23.315], [2.152, 9.144, 21.173], [2.942, 4.606, 16.061], [8.727, 2.137, 24.795], [8.729, 9.133, 24.796], [2.182, 5.584, 21.194], [0.991, 0.386, 23.03], [6.242, 3.887, 23.03], [0.669, 9.137, 24.842], [1.573, 3.021, 17.15], [10.022, 0.385, 24.422], [2.375, 2.154, 21.165], [0.092, 3.612, 20.01], [2.107, 9.135, 23.316], [4.556, 5.84, 20.569], [8.728, 5.637, 24.798], [1.434, 1.457, 18.373], [6.096, 5.068, 19.637], [7.854, 2.211, 21.175], [10.256, 0.727, 20.186], [4.774, 3.146, 14.636], [7.026, 7.77, 14.642], [3.301, 7.466, 20.693], [5.001, 4.065, 16.31], [8.77, 7.38, 22.838], [3.477, 9.133, 24.788], [8.77, 0.381, 22.839], [0.668, 2.136, 24.843], [10.164, 0.226, 17.998], [3.161, 10.285, 16.497], [0.986, 5.37, 19.496], [6.243, 0.388, 23.03], [3.517, 3.883, 22.832], [0.989, 3.886, 23.027], [4.77, 7.386, 24.417], [7.484, 5.574, 21.069], [7.358, 9.137, 23.323], [2.105, 2.137, 23.315], [7.558, 8.936, 21.216], [5.916, 2.136, 24.844], [9.84, 2.364, 17.128], [6.617, 7.442, 19.241], [9.13, 6.633, 18.148], [4.77, 0.385, 24.416], [10.022, 3.885, 24.421], [1.747, 0.44, 20.249], [5.636, 0.497, 17.315], [0.992, 7.385, 23.029], [6.243, 7.387, 23.032], [3.445, 3.842, 20.681], [4.77, 3.885, 24.416], [5.917, 5.635, 24.844], [4.273, 8.125, 18.009], [2.418, 8.426, 17.468], [5.423, 5.596, 17.808], [7.357, 2.137, 23.322], [3.475, 2.134, 24.786], [3.477, 5.637, 24.787], [0.67, 5.634, 24.842], [10.022, 7.385, 24.421], [0.467, 5.247, 15.126], [8.578, 7.458, 20.035], [3.519, 7.381, 22.831], [6.357, 10.419, 19.718], [0.508, 4.936, 17.529], [8.767, 3.884, 22.839], [7.358, 5.636, 23.324], [5.917, 9.138, 24.843], [8.922, 3.988, 20.812], [9.904, 6.047, 20.566], [4.858, 10.222, 20.117], [8.124, 1.244, 18.516], [6.277, 8.717, 20.222], [6.911, 1.289, 10.916], [6.061, 3.187, 12.358], [1.237, 9.55, 18.671], [2.509, 4.064, 18.946], [6.74, 0.56, 18.38], [2.152, 7.252, 15.837], [6.182, 5.303, 15.298], [9.821, 9.101, 15.461], [5.206, 3.359, 19.966], [7.92, 3.981, 18.967], [0.58, 10.406, 13.045], [3.829, 2.469, 17.258], [3.734, 0.416, 19.316], [2.111, 10.357, 13.817], [9.063, 9.258, 19.222], [1.635, 1.851, 15.643], [8.815, 10.003, 16.477], [0.267, 1.237, 12.454], [9.681, 7.371, 15.702], [1.938, 0.374, 15.372], [9.678, 5.861, 16.742], [6.766, 2.88, 16.79], [8.244, 2.964, 17.573], [2.023, 5.724, 15.046], [2.065, 7.093, 19.029], [4.811, 8.82, 20.716], [5.44, 7.165, 18.117], [9.958, 9.593, 13.876], [4.027, 0.806, 17.579], [6.472, 6.403, 14.036]]}, "structure_after_r2SCAN": {"cell_angstrom": [10.5, 10.5, 30.0], "elements": "O O O Si O O Si O O Si Si Si O O Si Si O Si O Si O Si Si Si O O Si O Si O O O Si Si O O Si O O Si O O Si O O O O O O O O O O Si O Si Si O O Si O O O O O O O O Si O O O O Hf Hf O O O O O O O O Hf Hf O O Hf O O O Hf O O O O Hf Hf O O O O Hf O Hf O O O Hf O Hf Hf O O O O O Hf Hf Hf O O O Hf Hf O O Hf O Hf O O O Hf O Hf O O O O Hf O Hf O Be O Be O O O O Be O O V O O Be O O O O O O O O Be V O V V O O Be O V V", "tags": "011011110011110001000010000011011101011110111101000011001110011110001010212112212221211212111111112222111222212212111221122122111222221121122211111111111111111111111111111111111", "positions_angstrom": [[9.99, 1.163, 5.353], [4.556, 1.004, 13.077], [0.924, 9.67, 16.171], [6.334, 0.602, 7.142], [10.296, 8.402, 9.291], [7.541, 5.736, 12.586], [7.385, 2.765, 11.446], [0.639, 9.323, 11.408], [8.33, 4.993, 7.845], [7.31, 4.896, 9.109], [0.037, 1.698, 9.206], [3.69, 7.707, 9.306], [8.432, 9.63, 10.635], [0.35, 2.783, 10.352], [10.016, 8.405, 7.733], [2.273, 7.023, 6.963], [2.165, 5.665, 6.065], [7.659, 6.843, 11.399], [5.89, 4.426, 8.429], [10.462, 2.546, 6.142], [2.137, 4.033, 8.134], [7.879, 7.685, 5.919], [2.288, 4.354, 12.195], [8.198, 4.75, 6.228], [9.816, 9.944, 7.232], [5.176, 10.099, 6.59], [4.969, 8.501, 6.812], [7.59, 0.715, 6.124], [4.76, 2.614, 13.096], [7.294, 6.282, 9.928], [8.616, 7.689, 7.357], [3.48, 3.281, 12.365], [10.412, 2.611, 11.948], [9.734, 8.692, 10.754], [2.608, 6.528, 8.488], [7.595, 3.741, 10.182], [9.007, 10.452, 5.907], [0.83, 3.787, 12.594], [2.359, 4.908, 10.673], [7.791, 0.391, 9.867], [2.82, 0.248, 11.3], [3.49, 7.952, 6.368], [4.953, 7.703, 12.063], [9.174, 7.408, 11.523], [9.03, 1.276, 9.446], [8.78, 4.516, 16.499], [8.546, 9.016, 5.156], [8.813, 2.824, 12.204], [6.987, 0.029, 8.508], [0.841, 7.789, 7.012], [8.214, 6.169, 5.386], [1.482, 3.083, 5.781], [4.197, 7.145, 10.713], [3.44, 10.404, 12.757], [6.249, 7.796, 6.074], [5.566, 3.624, 7.03], [1.546, 5.047, 9.274], [6.506, 7.977, 11.674], [1.095, 0.477, 9.314], [2.477, 4.132, 6.549], [10.492, 2.224, 7.724], [2.564, 5.54, 13.312], [4.185, 8.979, 12.634], [2.628, 8.895, 9.502], [4.99, 6.585, 13.238], [5.664, 2.043, 7.343], [4.088, 3.887, 6.402], [4.992, 8.235, 8.401], [1.784, 9.985, 10.353], [6.736, 4.058, 5.982], [0.147, 5.637, 9.197], [9.41, 3.754, 5.798], [3.664, 0.2, 22.808], [8.525, 0.148, 20.609], [2.251, 5.457, 23.293], [2.304, 8.961, 21.148], [3.115, 4.518, 16.045], [8.872, 1.958, 24.773], [8.874, 8.954, 24.774], [2.328, 5.418, 21.166], [1.136, 0.207, 23.008], [6.387, 3.708, 23.008], [0.814, 8.958, 24.82], [1.737, 2.886, 17.166], [10.168, 0.206, 24.4], [2.541, 1.986, 21.137], [0.234, 3.476, 19.918], [2.252, 8.957, 23.294], [4.723, 5.671, 20.554], [8.873, 5.458, 24.775], [1.602, 1.314, 18.369], [6.251, 4.911, 19.606], [8.025, 2.035, 21.143], [10.434, 0.564, 20.166], [4.847, 2.986, 14.643], [7.179, 7.602, 14.623], [3.465, 7.297, 20.687], [5.162, 3.928, 16.286], [8.915, 7.201, 22.816], [3.622, 8.955, 24.766], [8.916, 0.202, 22.817], [0.813, 1.958, 24.821], [10.345, 0.088, 17.992], [3.323, 10.173, 16.445], [1.128, 5.252, 19.468], [6.388, 0.209, 23.008], [3.662, 3.704, 22.81], [1.134, 3.707, 23.005], [4.915, 7.207, 24.395], [7.643, 5.4, 21.042], [7.504, 8.958, 23.301], [2.25, 1.958, 23.293], [7.704, 8.766, 21.2], [6.061, 1.957, 24.821], [10.011, 2.218, 17.118], [6.814, 7.272, 19.21], [9.401, 6.455, 18.216], [4.915, 0.206, 24.394], [10.168, 3.706, 24.399], [1.926, 0.269, 20.225], [5.826, 0.377, 17.254], [1.137, 7.206, 23.007], [6.389, 7.208, 23.01], [3.602, 3.683, 20.655], [4.915, 3.707, 24.394], [6.062, 5.456, 24.822], [4.504, 7.992, 17.903], [2.641, 8.279, 17.437], [5.607, 5.456, 17.768], [7.502, 1.958, 23.3], [3.62, 1.955, 24.764], [3.622, 5.458, 24.765], [0.815, 5.456, 24.82], [10.168, 7.206, 24.399], [0.63, 5.161, 15.121], [8.762, 7.284, 20.075], [3.664, 7.203, 22.808], [6.544, 10.206, 19.636], [0.718, 4.801, 17.488], [8.913, 3.705, 22.817], [7.503, 5.458, 23.302], [6.062, 8.959, 24.821], [9.093, 3.825, 20.791], [10.085, 5.874, 20.631], [5.042, 10.028, 20.028], [8.288, 1.098, 18.486], [6.461, 8.543, 20.17], [6.946, 1.281, 10.902], [6.124, 3.134, 12.388], [1.437, 9.403, 18.626], [2.663, 3.934, 18.938], [6.94, 0.358, 18.308], [2.328, 7.168, 15.78], [6.341, 5.119, 15.225], [9.959, 8.992, 15.464], [5.359, 3.203, 19.908], [8.079, 3.809, 18.945], [0.635, 10.349, 13.045], [3.994, 2.334, 17.26], [3.92, 0.241, 19.253], [2.171, 10.289, 13.792], [9.257, 9.09, 19.238], [1.822, 1.757, 15.636], [8.954, 9.864, 16.506], [0.288, 1.178, 12.466], [9.848, 7.263, 15.738], [2.064, 0.274, 15.359], [9.876, 5.724, 16.741], [6.943, 2.734, 16.744], [8.406, 2.803, 17.554], [2.191, 5.622, 15.024], [2.282, 6.946, 18.992], [4.983, 8.638, 20.65], [5.66, 7.023, 18.07], [10.037, 9.503, 13.878], [4.215, 0.669, 17.527], [6.577, 6.266, 13.995]]}, "run_times": ["melt and quench of 2 cells with the learned potential PET-MAD, 64 runs (177 atoms): 2,160 to 5,797 s each on 4 vCPUs (AMD EPYC, Intel Xeon).", "r²SCAN relaxation, 128 runs (177 atoms): 133 to 955 s each on 16 vCPUs (AMD EPYC, Intel Xeon).", "HSE06 single point, 4 runs (177 atoms): 702 to 1,275 s each on 16 vCPUs (AMD EPYC, Intel Xeon)."]}